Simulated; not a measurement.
{"formula": "YCo6Zn6", "space_group": "Immm", "property": "Bader charges", "method": {"name": "r²SCAN, with Bader's analysis of the density", "program": "our DFT code", "known_error": "In our tests on over 100 crystals, our DFT code's and VASP's mean charges of an element differed by 0.01 e in the median, and by about 0.3 e at most, in perchlorates, where our DFT code's match a calculation with all the electrons."}, "notes": ["Sites are numbered by element in the order of the structure's list, and are given only where an element's atoms differ by 0.05 e or more.", "A Bader charge is not an oxidation state: in a salt it's usually smaller, and in an alloy it also counts how the atoms share the space.", "Our own script averages the atoms' charges, and gives any maximum of the density on a bond between two like atoms of a non-metal or metalloid to those atoms.", "Electrons between the atoms, as in an electride, count as an atom's unless the density has a maximum there.", "The remaining notes are on the crystal's structure and ground state.", "r²SCAN puts the magnetic metals Cr, Fe and Co too low in energy beside many of their compounds, so one that has been made can seem unstable, most of all where that element is among its competing phases.", "r²SCAN can give a metal moments that are too large, or that the real one lacks, and can choose the wrong order."], "values": {"mean_charges_e": {"Y": 1.7, "Co": -0.26, "Zn": -0.02}, "charges_of_unlike_sites_e": {"Zn1": 0.02, "Zn2": -0.1, "Zn3": 0.01}, "mean_basin_volumes_Å3": {"Y": 14.4, "Co": 13.1, "Zn": 13.8}}, "structure": {"cell": {"a": 4.86, "b": 8.466, "c": 8.541}, "sites": [["Y", "2a", 0, 0, 0], ["Co", "4j", 0.5, 0, 0.2385], ["Co", "8k", 0.25, 0.25, 0.25], ["Zn", "4g", 0, 0.35, 0], ["Zn", "4h", 0, 0.2963, 0.5], ["Zn", "4i", 0, 0, 0.3365]], "relaxed_in": "r²SCAN", "starting_structure": "a calculated one from the Alexandria database"}, "ground_state": {"method": "r²SCAN", "program": "our DFT code", "energy_above_hull_meV_per_atom": 22, "magnetic_order": "ferromagnetic"}, "run_times": {"this_property": ["Our DFT code, r²SCAN single point with Bader charges (13 atoms, 600 k-points, spin-polarised): 61 s on 16 vCPUs (AMD EPYC)."]}}